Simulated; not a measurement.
{"formula": "La3SbI3", "space_group": "I4_132", "property": "relaxed structure and formation energy", "method": {"name": "r²SCAN+rVV10", "program": "dft"}, "notes": ["A learned potential took the relaxation's first steps, and DFT finished it. No distortion of lower symmetry was looked for, except any that an order of spins or orbitals brings, so the crystal may be unstable against one.", "The values with spin–orbit coupling rest on a further run, with no atom moved. All the others leave it out.", "The hull is built from a list of measured and predicted phases of these elements, in the same method. Most of those were relaxed by a learned potential and then loosely by DFT, which in a few left the potential's cell as it was.", "The states at the Fermi level are averaged over about 0.1 eV.", "Our list of phases has no other structure of this formula, so none was compared."], "structure": {"cell": {"a": 12.843}, "sites": [["La", "24g", 0.125, 0.1164, 0.3664], ["Sb", "8a", 0.125, 0.125, 0.125], ["I", "24h", 0.125, 0.3843, 0.8657]], "relaxed_in": "r²SCAN+rVV10", "before_relaxation": {"source": "a measured one from the Crystallography Open Database", "space_group": "I4_132", "cell": {"a": 12.78}, "sites": [["La", "24g", 0.125, 0.1163, 0.3663], ["Sb", "8a", 0.125, 0.125, 0.125], ["I", "24h", 0.125, 0.3842, 0.8658]]}}, "values": {"formation_energy_eV_per_atom": -1.544, "energy_above_hull_meV_per_atom": 2, "cohesive_energy_eV_per_atom": 4.38, "band_gap_eV": 0.0, "states_at_fermi_level_per_eV_per_atom": 0.58, "unenhanced_sommerfeld_coefficient_mJ_per_K2_per_mol_of_atoms": 1.37, "density_g_per_cm3": 5.76, "volume_Å3_per_atom": 37.83, "magnetic_order": "none", "formation_energy_with_spin_orbit_eV_per_atom": -1.534, "band_gap_with_spin_orbit_eV": 0.0, "states_at_fermi_level_with_spin_orbit_per_eV_per_atom": 0.58, "dimensions_of_bonding": 3, "is_polar": false, "nearest_neighbours_Å": {"La–Sb": 3.1, "La–I": 3.33}, "neighbours": {"La": "2 Sb at 3.10 Å and 4 I (2 at 3.33 and 2 at 3.34 Å)", "Sb": "6 La at 3.10 Å [octahedron, angles 86 to 92°]", "I": "4 La (2 at 3.33 and 2 at 3.34 Å)"}, "lowest_mixture_of_other_formulas": [{"formula": "La2SbI2", "space_group": "P-3m1", "share_of_atoms": 0.714, "formation_energy_eV_per_atom": -1.646, "structure_is_from": "the Materials Project"}, {"formula": "LaI", "space_group": "P6_3/mmc", "share_of_atoms": 0.286, "formation_energy_eV_per_atom": -1.293, "structure_is_from": "the Materials Project"}], "energy_above_that_mixture_meV_per_atom": 2}, "measured": ["Measured at an unlisted temperature: a = 12.780 Å (Zheng et al., Zeitschrift für anorganische und allgemeine Chemie 627, 2151, 2001; COD 1537068). The relaxed volume is 1.5% larger. In the measured cell, the relaxed fractional coordinates put every atom within 0.01 Å of its measured place.", "Measured: volume 37.27 Å³/atom (diffraction)."], "notes_on_the_results": {"notes": ["Through its 4 I, La shares edges with 2 La, and corners with 8 La (La–I–La 82 to 172°). That count leaves out Sb.", "The formation energy is relative to double hcp La, rhombohedral Sb and solid I₂.", "The relaxed crystal is itself among the listed phases, one from the Materials Project, and the Materials Project or the COD lists a sample in its space group.", "No lower state came from starting with parallel or opposed spins."], "on_the_method": {"known_error": "On compounds with a large volume per atom in our tests, it missed measured formation enthalpies by 0.06 eV per atom and volumes by 1.7% on average. Its competing phases and elements may have used any of our builds. Put on one zero, their energies agreed within 0.13 meV per atom in nine of ten, but about one magnetic run in fifty ended in another state."}}, "run_times": {"relaxation_and_ground_state": ["The learned potential PET-MAD, first guess at the structure, which DFT may not use (28 atoms): 8 s on 4 vCPUs (Intel Xeon).", "r²SCAN+rVV10 single point, 2 runs (28 atoms): 30 s (2×2×2 k-mesh, spin-polarised) and 45 s (32 k-points, light settings) on 4 vCPUs (AMD EPYC).", "r²SCAN+rVV10 single point, 9 runs (spin-polarised, light settings): from 25 s to 64 s (both of those: 28 atoms, 32 k-points) on 16 vCPUs (AMD EPYC), summing to 5.9 min.", "r²SCAN+rVV10 relaxation, 2 runs (28 atoms): 30 s (5×5×5 k-mesh, 2 steps) and 40 s (32 k-points, 6 steps) on 16 vCPUs (AMD EPYC).", "r²SCAN+rVV10 single point with band energies (28 atoms, 4×4×4 k-mesh, bands at 19 k-points): 49 s on 16 vCPUs (AMD EPYC).", "r²SCAN+rVV10 single point with density of states (28 atoms, 3×3×3 k-mesh, 6×6×6 k-mesh for the density of states): 31 s on 16 vCPUs (AMD EPYC).", "r²SCAN+rVV10+SOC single point with density of states (28 atoms, 3×3×3 k-mesh, 6×6×6 k-mesh for the density of states): 2.2 min on 16 vCPUs (AMD EPYC).", "Together these used 2.9 vCPU-hours."]}}